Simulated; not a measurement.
{"formula": "Mn6Ni16P7", "space_group": "Fm-3m", "property": "orbital make-up of the electronic states", "method": {"name": "r²SCAN, with Löwdin's projections of the states", "program": "our DFT code", "known_error": "In our tests on 61 crystals, our DFT code and VASP agreed within 0.05 eV on a centre and 1 point on a share nine times in ten, but another choice of orbitals often changes a share by 10 to 60% of itself, and typically moves a centre by 0.1 eV, or by 0.3 for an early metal's d and 0.7 for a metal's p."}, "notes": ["Our DFT code projects the states on free atoms' orbitals, made orthogonal by Löwdin's method, and our own script averages over energy, so counts and shares are approximate.", "A shell's centre is the mean energy of the middle 80% of its filled states, over all its element's atoms, and its marks are the means around their 10% and 90% points. Its count includes its share of the bonds, so a formally empty shell has one too.", "Energies are from the Fermi level, and states are counted down to −12 eV, or −17 for P 3p. A shell may have gaps between its marks, so its centre is a mean and needn't be a level. Weight in a distant band can pull a mark far out, and the centre too.", "Densities of states are of both spins, and are converged to about 5%, except beside narrow peaks and in dips. Those at the Fermi level are averaged over about 0.1 eV, so beside a steep edge they take in its tail.", "The rest of the states lies in shells that aren't named, such as most elements' outer s, or in no orbital, as between the atoms. Most metals' empty p shells aren't projected on, so their neighbours' counts and shares take in part of that weight.", "The remaining notes are on the crystal's structure and ground state.", "r²SCAN can give a metal moments that are too large, or that the real one lacks, and can choose the wrong order."], "caution": "The crystal's structure or ground state is in some doubt; see the notes after the results.", "values": {"filled_shells": {"Mn 3d": {"electrons_per_atom": 5.6, "centre_eV": -3.28, "lower_mark_eV": -5.0, "upper_mark_eV": -1.4}, "Ni 3d": {"electrons_per_atom": 8.9, "centre_eV": -2.59, "lower_mark_eV": -4.8, "upper_mark_eV": -1.1}, "P 3p": {"electrons_per_atom": 3.9, "centre_eV": -6.08, "lower_mark_eV": -8.1, "upper_mark_eV": -2.0}}, "states_at_the_fermi_level_per_eV_per_atom": 0.22, "mean_states_per_eV_per_atom_in_ranges_from_the_fermi_level": {"−1.5 to 0 eV": 0.76, "−0.3 to 0 eV": 0.33, "0 to 0.3 eV": 0.38, "0 to 1.5 eV": 0.47}, "shares_at_the_fermi_level_percent": {"Ni 3d": 60, "Mn 3d": 17, "P 3p": 13, "the rest": 10}, "states_at_the_fermi_level_per_eV_per_atom_of_its_element": {"Mn 3d": 0.18, "Ni 3d": 0.24, "P 3p": 0.12}}, "structure": {"cell": {"a": 10.914}, "sites": [["Mn", "24e", 0.3084, 0, 0], ["Ni", "32f", 0.1169, 0.1169, 0.1169], ["Ni", "32f", 0.3353, 0.3353, 0.3353], ["P", "4a", 0, 0, 0], ["P", "24d", 0, 0.25, 0.25]], "relaxed_in": "r²SCAN", "starting_structure": "a measured one from the Crystallography Open Database"}, "ground_state": {"method": "r²SCAN", "program": "our DFT code", "energy_above_hull_meV_per_atom": 0, "magnetic_order": "antiferromagnetic"}, "notes_on_the_results": {"notes": ["Within 1.5 eV of the Fermi level the density of states, per eV and atom and averaged over about 0.1 eV, is highest (1.81) at the lower end of that range. Within 1.5 eV of the Fermi level it is lowest (0.22) at −0.05 eV.", "The remaining notes are on the crystal's structure and ground state.", "In its magnetic order, a distortion strains the crystal by up to 0.3% and shifts atoms by up to 0.08 Å, which is averaged out in the structure that is given."]}, "run_times": {"this_property": ["Our DFT code, r²SCAN single point with density of states (58 atoms, 100 k-points, 486-point k-mesh for the density of states, spin-polarised): 27 min on 16 vCPUs (AMD EPYC)."]}}